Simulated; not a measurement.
{"formula": "CsRbHgCl4", "space_group": "P2_1/m", "property": "effective masses", "method": {"name": "r²SCAN+rVV10 without spin–orbit coupling or phonons, as the bare bands' conductivity masses, averaged over each edge's carriers at 300 K", "program": "The DFT code and BoltzTraP2 26.3.1", "known_error": "In our tests against HSE06 with spin–orbit coupling, r²SCAN's mean masses were 8% off for the electrons of 12 semiconductors and 13% off for the holes of nine, which were mostly too light."}, "notes": ["A carrier's mass is the harmonic mean over directions.", "The distance to the next band is the least at one k-point, among the states within 0.1 eV of the edge.", "The remaining notes are on the crystal's structure and ground state.", "The gap of a halide in r²SCAN+rVV10 is typically 25 to 35% too narrow, by our tests."], "caution": "The crystal's structure or ground state is in some doubt; see the notes after the results.", "values": {"electron_mass_mₑ": 0.62, "electron_masses_by_direction_mₑ": {"along b": 0.5, "at 8° from c": 0.65, "at 8° from the normal to the bc plane": 0.77}, "electron_density_of_states_mass_mₑ": 0.6, "effective_density_of_conduction_states_at_300_K_per_cm3": 1.2e+19, "conduction_bottom_at": "Γ", "distance_to_the_next_conduction_band_eV": 0.48, "hole_mass_mₑ": 1.3, "hole_masses_by_direction_mₑ": {"along b": 0.49, "at 2° from a": 5.5, "at 2° from the normal to the ab plane": 37}, "hole_density_of_states_mass_mₑ": 3.0, "effective_density_of_valence_states_at_300_K_per_cm3": 1.3e+20, "valence_top_at": "Γ", "distance_to_the_next_valence_band_eV": 0.02}, "structure": {"cell": {"a": 6.684, "b": 7.315, "c": 10.085, "beta": 112.52}, "sites": [["Cs", "2e", 0.1622, 0.25, 0.4], ["Rb", "2e", 0.3132, 0.25, 0.9742], ["Hg", "2e", 0.6772, 0.25, 0.769], ["Cl", "2e", 0.9349, 0.25, 0.6507], ["Cl", "2e", 0.862, 0.25, 0.0432], ["Cl", "4f", 0.5652, 0.0213, 0.28]], "relaxed_in": "r²SCAN+rVV10", "starting_structure": "a calculated one from the Alexandria database"}, "ground_state": {"method": "r²SCAN+rVV10", "program": "dft", "energy_above_hull_meV_per_atom": 28, "magnetic_order": "none"}, "notes_on_the_results": {"notes": ["The remaining notes are on the crystal's structure and ground state.", "The crystal's relaxation moved far from the starting structure."]}, "run_times": {"this_property": ["r²SCAN+rVV10 single point with band energies, 6 runs (14 atoms, 24 k-points): from 10 s (bands at 37 k-points) to 56 s (bands at 320 k-points) on 16 vCPUs, summing to 2.2 min.", "BoltzTraP2, band interpolation and Boltzmann transport (14 atoms, 6 bands, 485 irreducible k-points): 21 s on 4 vCPUs (AMD EPYC).", "Together these used 37 vCPU-minutes."]}}